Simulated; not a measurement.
{"formula": "C16H14N2O3S", "space_group": "P-1", "property": "band gap", "method": {"name": "HSE06, without phonons or spin–orbit coupling, but for the values that name the coupling", "program": "dft", "known_error": ""}, "notes": ["Coordinates of k are in the reciprocal axes of the conventional cell."], "values": {"band_gap_eV": 3.5, "gap_type": "direct", "valence_top_at": "zone-boundary point k = (0, 0.5, −0.5)", "conduction_bottom_at": "zone-boundary point k = (0, 0.5, −0.5)", "least_direct_gap_eV": 3.5, "band_gap_with_spin_orbit_eV": 3.5}, "structure": {"cell": {"a": 8.141, "b": 8.422, "c": 11.519, "alpha": 94.23, "beta": 113.63, "gamma": 105.11}, "sites": [["C", "2i", 0.0264, 0.3943, 0.2669], ["C", "2i", 0.04, 0.4955, 0.6798], ["C", "2i", 0.0602, 0.6801, 0.3609], ["C", "2i", 0.1424, 0.2702, 0.5573], ["C", "2i", 0.1911, 0.4535, 0.2539], ["C", "2i", 0.2037, 0.5526, 0.6585], ["C", "2i", 0.2238, 0.7355, 0.34], ["C", "2i", 0.2549, 0.4435, 0.5982], ["C", "2i", 0.2907, 0.6258, 0.2913], ["C", "2i", 0.2893, 0.0885, 0.8123], ["C", "2i", 0.3188, 0.8396, 0.0684], ["C", "2i", 0.3022, 0.2801, -0.0041], ["C", "2i", 0.3753, 0.0171, 0.7505], ["C", "2i", 0.4077, 0.7668, 0.0094], ["C", "2i", 0.3966, 0.1996, 0.9321], ["C", "2i", 0.4287, 0.9463, 0.1889], ["H", "2i", 0.0508, 0.7392, 0.7601], ["H", "2i", 0.1235, 0.0369, 0.4689], ["H", "2i", 0.1667, 0.8123, 0.0232], ["H", "2i", 0.1372, 0.0605, 0.7668], ["H", "2i", 0.2461, 0.3679, 0.2175], ["H", "2i", 0.2076, 0.3376, 0.9288], ["H", "2i", 0.214, 0.186, 0.0253], ["H", "2i", 0.2859, 0.6846, 0.6885], ["H", "2i", 0.3033, 0.2081, 0.4754], ["H", "2i", 0.2924, 0.9365, 0.6553], ["H", "2i", 0.3234, 0.6808, 0.9169], ["H", "2i", 0.3765, 0.4863, 0.5779], ["H", "2i", 0.4214, 0.6741, 0.2826], ["H", "2i", 0.406, 0.3762, 0.0809], ["O", "2i", 0.1256, 0.9958, 0.1873], ["O", "2i", 0.3287, 0.9066, 0.3805], ["O", "2i", 0.4384, 0.1846, 0.3522], ["N", "2i", 0.0089, 0.7898, 0.4209], ["N", "2i", 0.1913, 0.1638, 0.4945], ["S", "2i", 0.3196, 1.0217, 0.2734]], "relaxed_in": "r²SCAN+rVV10", "starting_structure": "a measured one from the Crystallography Open Database"}, "ground_state": {"method": "r²SCAN+rVV10", "program": "dft", "energy_above_hull_meV_per_atom": 215, "band_gap_eV": 2.79, "magnetic_order": "none"}, "notes_on_the_results": {"notes": ["Spin–orbit coupling doesn't change the gap in r²SCAN on this structure, and so is taken not to change HSE06's.", "The remaining notes are on the crystal's structure and ground state.", "Its volume ends 8% smaller than in the measured structure from which it began. The calculation leaves out thermal and zero-point expansion."]}, "run_times": {"this_property": ["HSE06 single point with band energies (72 atoms, 18 k-points, bands at 6 k-points): 60 s on 32 vCPUs (Intel Xeon).", "r²SCAN single point, 2 runs (72 atoms): 14 s (18 k-points) and 40 s (60 k-points) on 16 vCPUs (Intel Xeon).", "r²SCAN single point with band energies, 2 runs (72 atoms, 18 k-points): 16 s (bands at 22 k-points) and 80 s (bands at 95 k-points) on 16 vCPUs (Intel Xeon).", "r²SCAN+SOC single point with band energies (72 atoms, 18 k-points, with a search for the band edges over many further k-points): 58 s on 16 vCPUs (Intel Xeon).", "Together these used 87 vCPU-minutes.", "Of these, the runs added for a study of the band edges with spin–orbit coupling (methods run: r²SCAN, r²SCAN+SOC) used 55 vCPU-minutes.", "A calculation may also rest on runs that weren't added for it."]}}